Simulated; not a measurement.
{"formula": "K2Po", "space_group": "Fm-3m", "property": "refractive index and optical absorption", "method": {"name": "r²SCAN with spin–orbit coupling, by independent particles, with the shift that would give HSE06's gap without the coupling, and without excitons, local fields or phonons", "program": "dft", "known_error": "In our tests it missed 15 measured gaps of compounds of Tl, Pb or Bi by 0.4 eV on average, mostly too low, and eight refractive indices were 4% too high."}, "notes": ["Each transition is smeared by 0.1 eV, which limits how well an onset is placed.", "The remaining notes are on the crystal's structure and ground state.", "Nearly all the compounds of Po from which the hull is built are copies of like elements' compounds, so a missing competing phase is likelier than usual.", "Without spin–orbit coupling, the gap in r²SCAN+rVV10 of a compound of Pb, Bi or Po can be far wider than the real one, as it is in PbTe and Bi₂Te₃.", "With spin–orbit coupling a gap in r²SCAN+rVV10 is usually too narrow, so it needn't be nearer the real one than the gap without."], "caution": "Some of these results are doubtful; see the notes after them.", "structure": {"cell": {"a": 8.295}, "sites": [["K", "8c", 0.25, 0.25, 0.25], ["Po", "4a", 0, 0, 0]], "relaxed_in": "r²SCAN+rVV10", "starting_structure": "a guess, made by putting other elements into another crystal's structure, with its cell estimated from like compounds, by learned potentials and a fit to DFT's volumes"}, "values": {"refractive_index_at_long_wavelengths": 2.03, "electronic_permittivity": 4.11, "refractive_index_at_589_nm": 2.32, "abbe_number": null, "onset_of_direct_absorption_at_1_per_μm_eV": 1.84, "onset_above_band_gap_eV": 0.06, "onset_of_direct_absorption_at_10_per_μm_eV": 2.89, "direct_absorption_at_589_nm_per_μm": 4.4, "efficiency_of_an_ideal_solar_cell_0.5_μm_thick_by_direct_absorption_percent": 24.5}, "ground_state": {"method": "r²SCAN+rVV10", "program": "dft", "energy_above_hull_meV_per_atom": 5, "magnetic_order": "none"}, "notes_on_the_results": {"notes": ["Every transition is moved up by 0.26 eV, which without the coupling would make the least direct gap 2.40 eV, as in HSE06. The coupling narrows r²SCAN's least direct gap by 0.56 eV, to 1.58 eV, which the shift makes 1.84 eV. It narrows r²SCAN's band gap by 0.57 eV, and the same change turns the 2.36 eV in HSE06 into 1.79 eV.", "Up to 9 eV, the mean ε₂, smoothed by 0.1 eV, has peaks of 5.0 at 3.7 eV, 5.2 at 4.9 eV and 3.0 at 6.7 eV.", "Light of 589 nm lies above the direct gap, so the index there is the real part of a complex one, which we haven't tested and which can change fast with the wavelength. The index doesn't rise from 656 nm to 486, where it is 2.34 and 2.32, so it has no Abbe number.", "Sunlight (AM1.5G) offers 20.0 mA/cm² above the band gap of 1.79 eV, of which a film 500 nm thick on a mirror, with no reflection at its front, absorbs 18.0. With only the radiative loss of a perfect absorber with that gap, a film's efficiency would be 24.5%.", "Without the coupling, by the same functional and shift, absorption would reach 1 per μm at 2.40 eV, which is 0.04 eV above its band gap of 2.36 eV; the index at 589 nm would be 2.17; a film's efficiency would be 13.9%.", "The remaining notes are on the crystal's structure and ground state.", "The crystal lies 5 meV per atom above another structure of this formula, one built by analogy with a form of Rb₂Te, in space group Pnma."]}, "run_times": {"this_property": ["r²SCAN single point, 2 runs (3 atoms): 3 s (4×4×4 k-mesh) and 5 s (7×7×7 k-mesh) on 4 vCPUs (Intel Xeon).", "r²SCAN single point with band energies, 2 runs (3 atoms, 4×4×4 k-mesh): 4 s (bands at 33 k-points) and 4 s (bands at 12 k-points) on 4 vCPUs (Intel Xeon).", "HSE06 single point (3 atoms, 4×4×4 k-mesh): 6 s on 16 vCPUs (Intel Xeon).", "r²SCAN+SOC single point with band energies (3 atoms, 4×4×4 k-mesh, with a search for the band edges over many further k-points): 12 s on 16 vCPUs (Intel Xeon).", "r²SCAN+SOC single point with independent-particle optics (3 atoms, 5×5×5 k-mesh, 30×30×30 k-mesh for the optics, 48 empty bands): 13 min on 16 vCPUs (Intel Xeon).", "r²SCAN single point with independent-particle optics (3 atoms, 5×5×5 k-mesh, 30×30×30 k-mesh for the optics, 24 empty bands): 81 s on 16 vCPUs (Intel Xeon).", "r²SCAN single point with independent-particle optics (3 atoms, 5×5×5 k-mesh, 24 empty bands, k·p interpolation between the k-points): 18 s on 4 vCPUs (Intel Xeon).", "Together these used 4.0 vCPU-hours."]}}